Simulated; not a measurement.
{"formula": "TiTaP2", "space_group": "P-3m1", "property": "optical response and colour of a metal", "method": {"name": "r²SCAN", "program": "dft", "known_error": "In our tests on 21 metals, its reflectance near 633 nm missed the measured one by 4 percentage points in the median, but by 19 to 28 in copper, TiN and AuAl₂, and in an earlier test by 38 in VN."}, "notes": ["The spectrum is that of independent particles, without local fields or spin–orbit coupling. The free electrons' damping isn't calculated, but taken as 0.1 eV. The transitions between bands are smeared by 0.1 eV, and their lifetimes, which would smooth peaks and dips, are left out.", "A reflectance is a flat surface's at normal incidence, and the colour is that of its mirror reflection in daylight. They and ε are means over polarisations. The film is free-standing and has that mean ε, and the sunlight is AM1.5G. The sphere is far smaller than the wavelength, and a value for a range is a mean over photon energy.", "The lowest plasmon is taken as the first energy at which ε₁ rises through zero with an ε₂ under 2, or under 5 if that zero is sharp. The strongest peak of energy loss can lie far higher. Over 8 eV ε₁ often grazes zero, so the plasmon can be many eV wide, and another zero could have counted. Its energy hasn't been tested against measurement."], "values": {"unscreened_plasma_energy_of_free_electrons_eV": 4.26, "least_unscreened_plasma_energy_over_polarisations_eV": 4.07, "polarisation_of_plasmon_and_onset": "along c", "lowest_plasmon_eV": 20.75, "interband_onset_eV": null, "reflectance_percent": {"450 nm": 47, "550 nm": 50, "633 nm": 52, "650 nm": 52}, "permittivity_at_633_nm": {"ε1": 1.6, "ε2": 20}, "interband_ε2": {"0.5 eV": 51, "0.75 eV": 29, "1 eV": 28, "1.25 eV": 27, "1.5 eV": 25, "2 eV": 19, "3 eV": 16, "5 eV": 8.9}, "colour_CIELAB": {"L*": 76, "a*": 0, "b*": 2, "C*": 2}, "sunlight_absorbed_by_an_opaque_piece_percent": 44, "daylight_through_a_10_nm_film_percent": 24, "width_of_hyperbolic_range_eV": 0.0, "absorption_of_a_small_sphere_in_water_um2_per_um3": {"400 to 700 nm": 14, "700 to 1350 nm": 5.5}, "mean_interband_ε2_from_800_to_2500_nm": 30}, "structure": {"cell": {"a": 3.383, "c": 6.354}, "sites": [["Ti", "1a", 0, 0, 0], ["Ta", "1b", 0, 0, 0.5], ["P", "2d", "1/3", "2/3", 0.2461]], "relaxed_in": "r²SCAN", "starting_structure": "a calculated one from the Alexandria database"}, "ground_state": {"method": "r²SCAN", "program": "dft", "energy_above_hull_meV_per_atom": 106, "magnetic_order": "none"}, "notes_on_the_results": {"notes": ["The free electrons' plasma energy is 4.26 eV (4.1 across c and 4.6 along c). The plasmon is given for light polarised along c, where the crystal conducts best. That polarisation's ε₁ first rises through zero at 0.81 eV, but with an ε₂ of 29 that is too damped to count as a plasmon. The lowest zero that is sharp, or has little loss, is the plasmon at 20.75 eV.", "Up to 8 eV, the mean ε₂ of the transitions between bands has a local peak of 11 at 7.7 eV. For light polarised along c, the ε₂ of the transitions between bands is already over 1 at 0.3 eV, the lowest energy that is looked at, so no onset is given. A clear window, in which it stays under 1 just above the plasmon, is looked for only where the plasmon lies under 5 eV.", "At 633 nm, depending on the polarisation, it reflects 49% across c and 57% along c, a contrast of 8 points.", "The absorption of a small sphere of it in water has no strong, clear peak between 0.5 and 5 eV, but rises to 42 μm² per μm³ by 5 eV. The sphere's plasmon needs ε₁ near −3.5 and a small ε₂.", "From 5.50 eV to 6.72 eV, ε₁ is negative for one polarisation and positive for another, and that is the widest of several such stretches. But to count as hyperbolic it has to be larger in size than ε₂ in both, and no such range is 0.05 eV wide. Within that stretch it comes nearest at 6.48 eV, where ε is 0.83 + 9.6i across c and −0.65 + 8.7i along c."]}, "run_times": {"this_property": ["r²SCAN single point with independent-particle optics (4 atoms, 1,125 k-points, 48 bands, k·p interpolation between the k-points): 25 s on 4 vCPUs (AMD EPYC)."]}}